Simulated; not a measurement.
{"material": "In₀.₄₃₇₅Al₀.₅₆₂₅P/Ge on Ge(110)", "family": "junctions between semiconductors of different families", "design": {"substrate": "Ge", "face": "110", "first": "In0.4375Al0.5625P", "second": "Ge"}, "junction": "In₀.₄₃₇₅Al₀.₅₆₂₅P/Ge on Ge(110)", "substrate": "Ge", "face": "110", "method": "VASP 6.6.1. Each layer is strained to the substrate's lattice and relaxed in r²SCAN+rVV10. Its band edges are HSE06's, plus the shift that spin–orbit coupling gives the valence edge in r²SCAN. A superlattice of the two, relaxed in r²SCAN, lines them up. An alloy's conduction edge is the centre of its lowest unfolded valley. In the first layer, high levels have a lower weight in that centre, which falls to nothing between 1.2 and 1.6 eV above the mean energy of the lower half of the valley's weight. In the first layer, the small cell gives only each valley's mean over its equivalent points, which is split as the same strain splits it in the parent crystals, by their HSE06 runs. A parent with no gap, or with no run under this sign of strain, takes a similar crystal's splitting. An alloy's valence edge comes from the centre of its cell's three top levels, split again by the standard three-band formula, with its parents' calculated splitting under this strain and the cell's own strength of spin–orbit coupling.", "check_against_measurements": {"summary": "Against 14 measured junctions between families, the barrier for holes missed by 0.38 eV on average and by up to 0.75. Ten have germanium or its tin alloy as one side, six of them from one laboratory, and all ten steps came out too large in size. Only two join a III–V to a II–VI, and both came out about 0.2 eV too small. The other two, with silicon and copper chloride, came out 0.6 eV too small, and silicon-rich layers were left out of these rules after that was seen. Ten were measured on (001), where the offset depends on the interface's make-up, and all were calculated on (110). Barriers for electrons missed by 0.34 on average, their changes were no better than predicting none, and the gaps weren't scored.", "properties": {"barrier for holes": {"bar": "missed, with values 0.38 eV off on average against a bar of 0.34, though its error in a change is 0.17 where predicting no change has 0.49", "least_change_taken_as_resolved": "0.65 eV"}}, "failed": {"barrier for electrons": "an error in a change of 0.34 eV, against a bar of 0.17 and 0.33 for predicting no change"}}, "limits": "The atoms are at rest and the interfaces abrupt. Each layer is taken as coherent and uniform, whether or not it could be grown so. This method's gaps are mostly too small, by up to about 0.3 eV in cubic III–V compounds, 0.5 in cubic II–VI ones and 0.9 in ZnO, so it can close a narrow gap that is really open. Real interfaces between families mix and dope each other, which is left out. Against the centre of the top levels in cells of 256 atoms, in r²SCAN without spin–orbit coupling, an alloy's valence edge was mostly within 0.04 eV, but up to 0.12 too low in alloys of very unlike anions, whose highest, partly localised level lay up to 0.18 above it. The small cell also mixes the valleys, so the conduction edge can lie 0.3 eV or more above the cell's lowest level, and is then uncertain by about 0.1. The check against measurements was made without the lower weight of high levels or the parents' splitting of the valleys, so it doesn't test those steps.", "definition": "A barrier is the step in energy that a carrier meets in passing from the first layer into the second, as the mean of the superlattice's two interfaces. For electrons it is the second layer's conduction edge less the first's, and for holes the first layer's valence edge less the second's.", "barriers_eV": {"HSE06": {"electrons": -0.161, "holes": -1.314}, "HSE06 with spin–orbit coupling": {"electrons": -0.161, "holes": -1.385}}, "alignment_as_calculated": "of type I, with both carriers in the second layer, though its smaller barrier is near enough to zero for the method's error to change the type", "first_layer": {"material": "In0.4375Al0.5625P", "cell": "one special quasirandom structure of 32 atoms", "unstrained_a_by_Vegards_law_A": 5.648, "mean_strain_in_plane_percent": 0.04, "strain_along_growth_axis_percent": -0.23, "mean_tensile_stress_in_plane_GPa": 0.3, "mean_bond_lengths_A": {"Al–P": 2.38, "In–P": 2.533}, "band_gap_eV": {"HSE06": 2.287, "HSE06 with spin–orbit coupling": 2.262}, "HSE06_valleys_above_conduction_edge_eV": {"X": [0.0, 0.0, 0.0], "Δ": [0.11, 0.11, 0.12], "Γ": [0.48], "L": [0.59, 0.59, 0.59, 0.59]}, "splitting_of_top_two_valence_bands_from_its_parents_under_this_strain_eV": 0.003, "small_cells_own_highest_level_above_the_valence_edge_eV": 0.041, "structure_before_relaxing": {"cell_A": [[7.99, 0.0, 0.0], [0.0, 11.3, 0.0], [0.0, 0.0, 7.986]], "symbols": ["In", "P", "In", "P", "Al", "P", "Al", "P", "In", "P", "In", "P", "Al", "P", "In", "P", "In", "P", "Al", "P", "Al", "P", "Al", "P", "Al", "P", "In", "P", "Al", "P", "Al", "P"], "positions_A": [[0.0, 0.0, 0.998], [0.0, 1.412, 2.995], [1.998, 2.825, 2.995], [1.998, 4.238, 0.998], [0.0, 0.0, 4.991], [0.0, 1.412, 6.988], [1.998, 2.825, 6.988], [1.998, 4.238, 4.991], [0.0, 5.65, 0.998], [0.0, 7.062, 2.995], [1.998, 8.475, 2.995], [1.998, 9.888, 0.998], [0.0, 5.65, 4.991], [0.0, 7.062, 6.988], [1.998, 8.475, 6.988], [1.998, 9.888, 4.991], [3.995, 0.0, 0.998], [3.995, 1.412, 2.995], [5.993, 2.825, 2.995], [5.993, 4.238, 0.998], [3.995, 0.0, 4.991], [3.995, 1.412, 6.988], [5.993, 2.825, 6.988], [5.993, 4.238, 4.991], [3.995, 5.65, 0.998], [3.995, 7.062, 2.995], [5.993, 8.475, 2.995], [5.993, 9.888, 0.998], [3.995, 5.65, 4.991], [3.995, 7.062, 6.988], [5.993, 8.475, 6.988], [5.993, 9.888, 4.991]]}, "structure_after_relaxing": {"cell_A": [[7.99, 0.0, 0.0], [0.0, 11.3, 0.0], [0.0, 0.0, 7.97]], "symbols": ["In", "P", "In", "P", "Al", "P", "Al", "P", "In", "P", "In", "P", "Al", "P", "In", "P", "In", "P", "Al", "P", "Al", "P", "Al", "P", "Al", "P", "In", "P", "Al", "P", "Al", "P"], "positions_A": [[-0.037, 0.055, 0.962], [-0.109, 1.441, 3.085], [2.012, 2.851, 3.04], [2.096, 4.212, 0.89], [-0.034, 0.062, 5.014], [-0.001, 1.553, 6.873], [2.012, 2.857, 6.927], [1.996, 4.349, 5.096], [-0.034, 5.593, 0.958], [0.002, 6.946, 3.095], [2.021, 8.446, 3.049], [1.998, 9.888, 1.0], [-0.032, 5.602, 5.012], [-0.107, 7.062, 6.857], [2.02, 8.446, 6.918], [2.003, 10.093, 4.985], [4.031, 0.054, 0.958], [4.106, 1.417, 3.094], [5.978, 2.844, 3.035], [5.894, 4.102, 0.995], [4.023, 0.052, 5.012], [3.995, 1.529, 6.858], [5.977, 2.85, 6.927], [5.992, 4.237, 4.982], [4.029, 5.586, 0.961], [3.997, 6.856, 2.994], [5.972, 8.446, 3.047], [5.992, 9.773, 0.894], [4.026, 5.6, 5.009], [4.108, 6.971, 6.959], [5.976, 8.448, 6.925], [5.981, 9.978, 5.098]]}}, "second_layer": {"material": "Ge", "cell": "four atoms", "unstrained_a_by_Vegards_law_A": 5.65, "mean_strain_in_plane_percent": 0.0, "strain_along_growth_axis_percent": -0.0, "mean_tensile_stress_in_plane_GPa": -0.1, "mean_bond_lengths_A": {"Ge–Ge": 2.447}, "band_gap_eV": {"HSE06": 0.812, "HSE06 with spin–orbit coupling": 0.716}, "HSE06_valleys_above_conduction_edge_eV": {"L": [-0.0, -0.0, 0.0, 0.0], "Γ": [0.09], "Δ": [0.24, 0.24, 0.24], "X": [0.44, 0.44, 0.44]}, "r2SCAN_splitting_of_top_two_valence_bands_eV": 0.0, "structure_before_relaxing": {"cell_A": [[3.995, 0.0, 0.0], [0.0, 5.65, 0.0], [0.0, 0.0, 3.995]], "symbols": ["Ge", "Ge", "Ge", "Ge"], "positions_A": [[0.0, 0.0, 0.999], [0.0, 1.412, 2.996], [1.998, 2.825, 2.996], [1.998, 4.238, 0.999]]}, "structure_after_relaxing": {"cell_A": [[3.995, 0.0, 0.0], [0.0, 5.65, 0.0], [0.0, 0.0, 3.995]], "symbols": ["Ge", "Ge", "Ge", "Ge"], "positions_A": [[0.0, 0.0, 0.999], [0.0, 1.412, 2.996], [1.998, 2.825, 2.996], [1.998, 4.238, 0.999]]}}, "superlattice_before_relaxing": {"cell_A": [[7.99, 0.0, 0.0], [0.0, 11.3, 0.0], [0.0, 0.0, 31.92]], "symbols": ["In", "P", "In", "P", "Al", "P", "Al", "P", "In", "P", "In", "P", "Al", "P", "In", "P", "In", "P", "Al", "P", "Al", "P", "Al", "P", "Al", "P", "In", "P", "Al", "P", "Al", "P", "In", "P", "In", "P", "Al", "P", "Al", "P", "In", "P", "In", "P", "Al", "P", "In", "P", "In", "P", "Al", "P", "Al", "P", "Al", "P", "Al", "P", "In", "P", "Al", "P", "Al", "P", "Ge", "Ge", "Ge", "Ge", "Ge", "Ge", "Ge", "Ge", "Ge", "Ge", "Ge", "Ge", "Ge", "Ge", "Ge", "Ge", "Ge", "Ge", "Ge", "Ge", "Ge", "Ge", "Ge", "Ge", "Ge", "Ge", "Ge", "Ge", "Ge", "Ge", "Ge", "Ge", "Ge", "Ge", "Ge", "Ge", "Ge", "Ge", "Ge", "Ge", "Ge", "Ge", "Ge", "Ge", "Ge", "Ge", "Ge", "Ge", "Ge", "Ge", "Ge", "Ge", "Ge", "Ge", "Ge", "Ge", "Ge", "Ge", "Ge", "Ge", "Ge", "Ge", "Ge", "Ge"], "positions_A": [[7.953, 0.055, 0.962], [7.881, 1.441, 3.085], [2.012, 2.851, 3.04], [2.096, 4.212, 0.89], [7.957, 0.062, 5.014], [7.989, 1.553, 6.873], [2.012, 2.857, 6.927], [1.996, 4.349, 5.096], [7.957, 5.593, 0.958], [0.002, 6.946, 3.095], [2.021, 8.446, 3.049], [1.998, 9.888, 1.0], [7.958, 5.602, 5.012], [7.883, 7.062, 6.857], [2.02, 8.446, 6.918], [2.003, 10.093, 4.985], [4.031, 0.054, 0.958], [4.106, 1.417, 3.094], [5.978, 2.844, 3.035], [5.894, 4.102, 0.995], [4.023, 0.052, 5.012], [3.995, 1.529, 6.858], [5.977, 2.85, 6.927], [5.992, 4.237, 4.982], [4.029, 5.586, 0.961], [3.997, 6.856, 2.994], [5.972, 8.446, 3.047], [5.992, 9.773, 0.894], [4.026, 5.6, 5.009], [4.108, 6.971, 6.959], [5.976, 8.448, 6.925], [5.981, 9.978, 5.098], [7.953, 0.055, 8.931], [7.881, 1.441, 11.055], [2.012, 2.851, 11.01], [2.096, 4.212, 8.86], [7.957, 0.062, 12.984], [7.989, 1.553, 14.843], [2.012, 2.857, 14.896], [1.996, 4.349, 13.066], [7.957, 5.593, 8.928], [0.002, 6.946, 11.065], [2.021, 8.446, 11.019], [1.998, 9.888, 8.969], [7.958, 5.602, 12.982], [7.883, 7.062, 14.827], [2.02, 8.446, 14.888], [2.003, 10.093, 12.954], [4.031, 0.054, 8.928], [4.106, 1.417, 11.064], [5.978, 2.844, 11.005], [5.894, 4.102, 8.965], [4.023, 0.052, 12.982], [3.995, 1.529, 14.827], [5.977, 2.85, 14.897], [5.992, 4.237, 12.952], [4.029, 5.586, 8.931], [3.997, 6.856, 10.963], [5.972, 8.446, 11.017], [5.992, 9.773, 8.863], [4.026, 5.6, 12.978], [4.108, 6.971, 14.929], [5.976, 8.448, 14.895], [5.981, 9.978, 13.067], [7.99, 0.0, 16.938], [7.99, 1.412, 18.935], [1.998, 2.825, 18.935], [1.998, 4.238, 16.938], [7.99, 0.0, 20.933], [7.99, 1.412, 22.931], [1.998, 2.825, 22.931], [1.998, 4.238, 20.933], [7.99, 0.0, 24.928], [7.99, 1.412, 26.926], [1.998, 2.825, 26.926], [1.998, 4.238, 24.928], [7.99, 0.0, 28.923], [7.99, 1.412, 30.921], [1.998, 2.825, 30.921], [1.998, 4.238, 28.923], [7.99, 5.65, 16.938], [7.99, 7.062, 18.935], [1.998, 8.475, 18.935], [1.998, 9.888, 16.938], [7.99, 5.65, 20.933], [7.99, 7.062, 22.931], [1.998, 8.475, 22.931], [1.998, 9.888, 20.933], [7.99, 5.65, 24.928], [7.99, 7.062, 26.926], [1.998, 8.475, 26.926], [1.998, 9.888, 24.928], [7.99, 5.65, 28.923], [7.99, 7.062, 30.921], [1.998, 8.475, 30.921], [1.998, 9.888, 28.923], [3.995, 0.0, 16.938], [3.995, 1.412, 18.935], [5.993, 2.825, 18.935], [5.993, 4.238, 16.938], [3.995, 0.0, 20.933], [3.995, 1.412, 22.931], [5.993, 2.825, 22.931], [5.993, 4.238, 20.933], [3.995, 0.0, 24.928], [3.995, 1.412, 26.926], [5.993, 2.825, 26.926], [5.993, 4.238, 24.928], [3.995, 0.0, 28.923], [3.995, 1.412, 30.921], [5.993, 2.825, 30.921], [5.993, 4.238, 28.923], [3.995, 5.65, 16.938], [3.995, 7.062, 18.935], [5.993, 8.475, 18.935], [5.993, 9.888, 16.938], [3.995, 5.65, 20.933], [3.995, 7.062, 22.931], [5.993, 8.475, 22.931], [5.993, 9.888, 20.933], [3.995, 5.65, 24.928], [3.995, 7.062, 26.926], [5.993, 8.475, 26.926], [5.993, 9.888, 24.928], [3.995, 5.65, 28.923], [3.995, 7.062, 30.921], [5.993, 8.475, 30.921], [5.993, 9.888, 28.923]]}, "superlattice_after_relaxing": {"cell_A": [[7.99, 0.0, 0.0], [0.0, 11.3, 0.0], [0.0, 0.0, 31.92]], "symbols": ["In", "P", "In", "P", "Al", "P", "Al", "P", "In", "P", "In", "P", "Al", "P", "In", "P", "In", "P", "Al", "P", "Al", "P", "Al", "P", "Al", "P", "In", "P", "Al", "P", "Al", "P", "In", "P", "In", "P", "Al", "P", "Al", "P", "In", "P", "In", "P", "Al", "P", "In", "P", "In", "P", "Al", "P", "Al", "P", "Al", "P", "Al", "P", "In", "P", "Al", "P", "Al", "P", "Ge", "Ge", "Ge", "Ge", "Ge", "Ge", "Ge", "Ge", "Ge", "Ge", "Ge", "Ge", "Ge", "Ge", "Ge", "Ge", "Ge", "Ge", "Ge", "Ge", "Ge", "Ge", "Ge", "Ge", "Ge", "Ge", "Ge", "Ge", "Ge", "Ge", "Ge", "Ge", "Ge", "Ge", "Ge", "Ge", "Ge", "Ge", "Ge", "Ge", "Ge", "Ge", "Ge", "Ge", "Ge", "Ge", "Ge", "Ge", "Ge", "Ge", "Ge", "Ge", "Ge", "Ge", "Ge", "Ge", "Ge", "Ge", "Ge", "Ge", "Ge", "Ge", "Ge", "Ge"], "positions_A": [[7.975, -0.041, 0.992], [7.883, 1.302, 3.144], [2.008, 2.707, 3.069], [2.083, 4.142, 0.951], [7.956, -0.071, 5.064], [7.989, 1.415, 6.922], [2.01, 2.719, 6.956], [1.995, 4.209, 5.127], [7.964, 5.568, 0.987], [0.002, 6.818, 3.18], [2.015, 8.309, 3.043], [1.998, 9.732, 0.954], [7.957, 5.461, 5.077], [7.882, 6.928, 6.914], [2.018, 8.315, 6.918], [2.003, 9.964, 4.98], [4.012, -0.041, 0.984], [4.102, 1.28, 3.148], [5.979, 2.699, 3.068], [5.906, 4.055, 1.071], [4.022, -0.078, 5.061], [3.993, 1.391, 6.91], [5.977, 2.71, 6.953], [5.991, 4.098, 5.013], [4.017, 5.511, 1.051], [3.994, 6.733, 3.087], [5.975, 8.308, 3.083], [5.994, 9.7, 0.96], [4.025, 5.459, 5.074], [4.108, 6.844, 7.003], [5.976, 8.317, 6.952], [5.979, 9.849, 5.128], [7.955, -0.081, 8.978], [7.88, 1.323, 11.095], [2.014, 2.722, 11.02], [2.094, 4.085, 8.879], [7.961, -0.079, 13.004], [7.988, 1.375, 14.909], [1.996, 2.73, 14.931], [1.998, 4.2, 13.084], [7.956, 5.465, 8.986], [0.002, 6.813, 11.132], [2.023, 8.309, 11.028], [1.997, 9.75, 8.978], [7.961, 5.458, 13.046], [7.895, 6.941, 14.902], [1.995, 8.413, 14.945], [2.001, 9.972, 12.938], [4.028, -0.08, 8.983], [4.108, 1.292, 11.12], [5.976, 2.717, 11.006], [5.893, 3.973, 8.977], [4.022, -0.083, 13.034], [3.996, 1.382, 14.923], [5.993, 2.731, 14.89], [5.991, 4.098, 12.943], [4.027, 5.452, 8.958], [3.996, 6.717, 10.984], [5.97, 8.308, 11.026], [5.991, 9.643, 8.886], [4.023, 5.461, 12.993], [4.088, 6.942, 14.864], [5.991, 8.377, 14.914], [5.987, 9.852, 13.054], [7.964, 0.096, 16.915], [7.984, 1.562, 18.887], [1.998, 2.976, 18.907], [1.995, 4.288, 16.85], [7.993, 0.131, 20.881], [7.991, 1.552, 22.879], [1.999, 2.966, 22.906], [1.998, 4.374, 20.908], [7.99, 0.14, 24.878], [7.992, 1.537, 26.884], [1.996, 2.957, 26.908], [1.997, 4.374, 24.909], [7.994, 0.14, 28.892], [7.993, 1.555, 30.878], [2.017, 2.934, 30.854], [2.004, 4.397, 28.891], [7.972, 5.697, 16.912], [7.986, 7.2, 18.866], [1.998, 8.616, 18.94], [1.997, 10.024, 16.961], [7.993, 5.792, 20.875], [7.991, 7.199, 22.88], [1.999, 8.609, 22.933], [1.998, 10.013, 20.939], [7.99, 5.787, 24.876], [7.991, 7.204, 26.865], [1.996, 8.618, 26.919], [1.999, 10.03, 24.921], [7.993, 5.797, 28.854], [7.987, 7.16, 30.861], [2.029, 8.513, 30.878], [2.007, 10.02, 28.931], [4.02, 0.097, 16.922], [4.001, 1.562, 18.891], [5.991, 2.976, 18.925], [5.993, 4.255, 16.851], [3.993, 0.131, 20.881], [3.996, 1.552, 22.876], [5.993, 2.967, 22.913], [5.993, 4.384, 20.917], [3.998, 0.141, 24.872], [3.997, 1.55, 26.865], [5.997, 2.956, 26.933], [5.995, 4.37, 24.925], [3.995, 0.141, 28.852], [3.996, 1.521, 30.846], [5.977, 2.931, 30.899], [5.99, 4.4, 28.925], [4.012, 5.697, 16.888], [3.999, 7.198, 18.855], [5.992, 8.624, 18.906], [5.991, 9.93, 16.848], [3.993, 5.792, 20.873], [3.996, 7.196, 22.887], [5.993, 8.611, 22.91], [5.992, 10.019, 20.912], [3.998, 5.787, 24.896], [3.997, 7.209, 26.893], [5.997, 8.62, 26.913], [5.993, 10.026, 24.907], [3.996, 5.807, 28.896], [4.006, 7.057, 30.995], [5.967, 8.516, 30.864], [5.987, 10.029, 28.923]]}, "run_times": ["r²SCAN+rVV10 relaxation of a strained layer in VASP, 2 runs (4 to 32 atoms): 65 to 1,257 s each on 16 vCPUs (AMD EPYC, Intel Xeon).", "r²SCAN and HSE06 levels of a strained layer in VASP, 2 runs (4 to 32 atoms): 246 to 938 s each on 16 vCPUs (AMD EPYC, Intel Xeon).", "r²SCAN levels of a strained layer, without and with spin–orbit coupling, in VASP, 2 runs (4 to 32 atoms): 62 to 692 s each on 16 vCPUs (AMD EPYC, Intel Xeon).", "r²SCAN relaxation of the superlattice in VASP (128 atoms): 2,673 s on 60 vCPUs (AMD EPYC)."]}